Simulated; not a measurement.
{"formula": "La4Cu4O4SeS3", "space_group": "P4mm", "property": "Bader charges", "method": {"name": "r²SCAN, with Bader's analysis of the density", "program": "our DFT code", "known_error": "In our tests on over 100 crystals, our DFT code's and VASP's mean charges of an element differed by 0.01 e in the median, and by about 0.3 e at most, in perchlorates, where our DFT code's match a calculation with all the electrons."}, "notes": ["A Bader charge is not an oxidation state: in a salt it's usually smaller, and in an alloy it also counts how the atoms share the space.", "Our own script averages the atoms' charges, and gives any maximum of the density on a bond between two like atoms of a non-metal or metalloid to those atoms.", "The remaining notes are on the crystal's structure and ground state.", "r²SCAN binds monovalent Cu in oxides too weakly against divalent Cu and the metal, by about 0.1 eV for each Cu atom in our test against measurement. So it makes Cu₂O unstable against CuO and Cu, though the real one is stable.", "r²SCAN puts Cu's and Ag's filled d levels too high, so such a compound's gap is typically 0.6 to 1.1 eV too narrow, and can close."], "structure": {"cell": {"a": 5.662, "c": 8.597}, "sites": [["La", "1a", 0, 0, -0.0023], ["La", "1b", 0.5, 0.5, 0], ["La", "2c", 0.5, 0, 0.2916], ["Cu", "4d", 0.263, 0.263, 0.6541], ["O", "4d", 0.2499, 0.2499, 0.1451], ["Se", "1a", 0, 0, 0.4892], ["S", "1b", 0.5, 0.5, 0.4838], ["S", "2c", 0.5, 0, 0.8068]], "relaxed_in": "r²SCAN", "starting_structure": "a calculated one from the Materials Project"}, "values": {"mean_charges_e": {"La": 2.04, "Cu": 0.41, "O": -1.34, "Se": -1.08, "S": -1.13}, "mean_basin_volumes_Å3": {"La": 19.1, "Cu": 13.0, "O": 12.9, "Se": 26.4, "S": 23.0}}, "ground_state": {"method": "r²SCAN", "program": "our DFT code", "energy_above_hull_meV_per_atom": 1, "magnetic_order": "none"}, "run_times": {"this_property": ["Our DFT code, r²SCAN single point with Bader charges (16 atoms, 150 k-points): 46 s on 4 vCPUs (AMD EPYC)."]}}